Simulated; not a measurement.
{"formula": "RbNiP", "space_group": "P2_1/m", "property": "relaxed structure and formation energy", "method": {"name": "r²SCAN+rVV10", "program": "dft", "known_error": "On layered crystals in our tests, it missed measured formation enthalpies by 0.08 eV per atom and volumes by 1.9% on average. Its competing phases and elements may have used any of our builds. Put on one zero, their energies agreed within 0.13 meV per atom in nine of ten, but about one magnetic run in fifty ended in another state."}, "notes": ["A learned potential took the relaxation's first steps, and DFT finished it. No distortion of lower symmetry was looked for, except any that an order of spins or orbitals brings, so the crystal may be unstable against one.", "In our tests the cohesive energies of 22 transition metals missed by 0.4 eV per atom on average, and a compound carries its elements' errors in proportion.", "The states at the Fermi level are averaged over about 0.1 eV.", "The formation energy is relative to bcc Rb, ferromagnetic fcc Ni and black P (measured enthalpies usually start from red P or else from white P, which lies higher)."], "values": {"formation_energy_eV_per_atom": -0.483, "cohesive_energy_eV_per_atom": 3.58, "band_gap_eV": 0.0, "states_at_fermi_level_per_eV_per_atom": 0.61, "unenhanced_sommerfeld_coefficient_mJ_per_K2_per_mol_of_atoms": 1.43, "density_g_per_cm3": 3.53, "volume_Å3_per_atom": 27.43, "magnetic_order": "antiferromagnetic", "kind_of_order_is_decided_in_this_method": true, "net_moment_μB_per_formula_unit": 0.0, "dimensions_of_bonding": 2, "is_polar": false, "nearest_neighbours_Å": {"Ni–P": 2.22, "Rb–P": 3.39}, "neighbours": {"Rb": "4 P at 3.39 Å [RbP₄, all to one side, with angles of 70 and 109°; 1 more P at 4.09 Å]", "Ni": "4 P at 2.22 Å and 4 Ni at 2.76 Å [NiP₄ tetrahedron, angles 103 to 123°]", "P": "4 Ni at 2.22 Å and 4 Rb at 3.39 Å [PNi₄Rb₄ square antiprism]"}, "shortest_distances_of_other_pairs_Å": {"Rb–Ni": 3.6, "Rb–Rb": 3.9}, "energy_above_hull_meV_per_atom": null}, "structure": {"cell": {"a": 3.898, "b": 3.903, "c": 10.827, "beta": 92.37}, "sites": [["Rb", "2e", 0.2179, 0.25, 0.2201], ["Ni", "2e", 0.7498, 0.25, 0.4997], ["P", "2e", 0.2612, 0.25, 0.5982]], "relaxed_in": "r²SCAN+rVV10", "before_relaxation": {"source": "a calculated one, made by putting other elements into a structure from the Materials Project or the Crystallography Open Database and relaxing it with the learned potential PET-OMat", "space_group": "P4/nmm", "origin_choice": 2, "cell": {"a": 3.947, "c": 11.193}, "sites": [["Rb", "2c", 0.25, 0.25, 0.2726], ["Ni", "2a", 0.75, 0.25, 0], ["P", "2c", 0.25, 0.25, 0.9046]]}}, "notes_on_the_results": {"notes": ["The energy above the hull has no value, since the competing phases weren't searched for spins that no one atom holds, which could lower them too. Nor were the elements, so the formation energy may be too low. The crystal's state without spin lies at least 25 meV per atom above the hull, by our list of measured and predicted phases in the same method, and perhaps much more. Another structure of this formula, one from Alexandria in space group P-1, lies 10 meV per atom below the crystal's state without spin.", "The crystal's relaxation began in space group P4/nmm with 6 atoms in the primitive cell, and didn't keep that symmetry.", "Through its 4 P, Ni shares edges with 4 Ni, and corners with 4 Ni (Ni–P–Ni 123°). That count leaves out Rb.", "The strongest bonds, judged by their lengths, form layers, and the shortest contact between those is Rb–Rb at 5.36 Å.", "The spin density's absolute value adds up to 0.15 μB per formula unit, and the moments within atomic spheres, without their signs, to 0.01. Before it's relaxed, this state lies 1.9 meV per atom below the one without spin, and 2.0 on a finer k-mesh. Another pattern of the spins is too close in energy to rank, so the pattern is in doubt, and with it the bands near the Fermi level. DFT often gives a metal weak moments that the real one lacks, so this one's may not be real."]}, "run_times": {"relaxation_and_ground_state": ["The learned potential PET-OMat, first guess at the structure, which DFT may not use (6 atoms): 8 s on 4 vCPUs (Intel Xeon).", "r²SCAN+rVV10 single point, 9 runs: from 8 s (6 atoms, 200 k-points, light settings) to 25 s (12 atoms, 98 k-points, spin-polarised, light settings) on 4 vCPUs (Intel Xeon), summing to 2.5 min.", "r²SCAN+rVV10 single point, 2 runs (12 atoms, spin-polarised, light settings): 7 s (100 k-points) and 22 s (128 k-points) on 16 vCPUs (Intel Xeon).", "r²SCAN+rVV10 relaxation, 2 runs (6 atoms): 12 s (588 k-points, 5 steps) and 25 s (256 k-points, spin-polarised, 6 steps) on 16 vCPUs (Intel Xeon).", "r²SCAN+rVV10 single point, 21 runs: from 5 s (6 atoms, 128 k-points, light settings) to 3.0 min (12 atoms, 300 k-points, spin-polarised) on 4 vCPUs (Intel Xeon), summing to 19 min.", "r²SCAN+rVV10 single point (12 atoms, 720 k-points, spin-polarised): 2.3 min on 16 vCPUs (Intel Xeon).", "r²SCAN+rVV10 relaxation (12 atoms, 400 k-points, spin-polarised, 5 steps): 3.4 min on 16 vCPUs (Intel Xeon).", "r²SCAN+rVV10 single point with band energies (12 atoms, 400 k-points, bands at 216 k-points, spin-polarised): 59 s on 16 vCPUs (Intel Xeon).", "Together these used 3.5 vCPU-hours."]}}